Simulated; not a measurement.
{"formula": "C22H13ClN2", "space_group": "P-1", "property": "band gap", "method": {"name": "HSE06, without phonons or spin–orbit coupling, but for the values that name the coupling", "program": "dft", "known_error": ""}, "notes": ["Coordinates of k are in the reciprocal axes of the conventional cell."], "structure": {"cell": {"a": 8.771, "b": 9.695, "c": 10.744, "alpha": 71.72, "beta": 81.68, "gamma": 63.86}, "sites": [["C", "2i", 0.0097, 0.2158, 0.3643], ["C", "2i", 0.0158, 0.5848, 0.1375], ["C", "2i", 0.0191, 0.8206, 0.166], ["C", "2i", 0.037, 0.0607, 0.7675], ["C", "2i", 0.0551, 0.2878, 0.8085], ["C", "2i", 0.071, 0.9644, 0.7066], ["C", "2i", 0.1038, 0.8574, 0.6318], ["C", "2i", 0.1589, 0.5645, 0.057], ["C", "2i", 0.1604, 0.8021, 0.0812], ["C", "2i", 0.1702, 0.6467, 0.4947], ["C", "2i", 0.1747, 0.1721, 0.2946], ["C", "2i", 0.1947, 0.1559, 0.1677], ["C", "2i", 0.2173, 0.53, 0.4275], ["C", "2i", 0.2294, 0.6748, 0.027], ["C", "2i", 0.271, 0.7327, 0.4805], ["C", "2i", 0.3159, 0.1493, 0.3582], ["C", "2i", 0.3527, 0.1183, 0.106], ["C", "2i", 0.3547, 0.5057, 0.344], ["C", "2i", 0.4074, 0.7116, 0.3901], ["C", "2i", 0.4449, 0.6005, 0.3239], ["C", "2i", 0.4742, 0.1092, 0.2974], ["C", "2i", 0.4928, 0.0937, 0.1709], ["H", "2i", 0.0381, 0.5016, 0.8392], ["H", "2i", 0.0862, 0.1771, 0.1156], ["H", "2i", 0.1636, 0.2742, 0.7427], ["H", "2i", 0.1419, 0.4627, 0.4402], ["H", "2i", 0.2161, 0.4611, 0.0192], ["H", "2i", 0.2173, 0.8858, 0.063], ["H", "2i", 0.3001, 0.1613, 0.4568], ["H", "2i", 0.3398, 0.66, 0.9631], ["H", "2i", 0.3652, 0.1113, 0.006], ["H", "2i", 0.3924, 0.4172, 0.2911], ["H", "2i", 0.3835, 0.9365, 0.8766], ["H", "2i", 0.4179, 0.9079, 0.6516], ["H", "2i", 0.4786, 0.7827, 0.3757], ["N", "2i", 0.0277, 0.6794, 0.5696], ["N", "2i", 0.2382, 0.8342, 0.5527], ["Cl", "2i", 0.3902, 0.4263, 0.7902]], "relaxed_in": "r²SCAN+rVV10", "starting_structure": "a measured one from the Crystallography Open Database"}, "values": {"band_gap_eV": 2.75, "gap_type": "indirect", "valence_top_at": "zone-boundary point k = (0, 0.5, 0.5)", "conduction_bottom_at": "zone-boundary point k = (0.5, 0, 0)", "least_direct_gap_eV": 2.78, "least_direct_gap_at": "zone-boundary point k = (0.5, 0, 0)", "band_gap_with_spin_orbit_eV": 2.75}, "ground_state": {"method": "r²SCAN+rVV10", "program": "dft", "energy_above_hull_meV_per_atom": 288, "band_gap_eV": 2.15, "magnetic_order": "none"}, "notes_on_the_results": {"notes": ["Spin–orbit coupling doesn't change the gap in r²SCAN on this structure, and so is taken not to change HSE06's.", "The remaining notes are on the crystal's structure and ground state.", "Its volume ends 6% smaller than in the measured structure from which it began. The calculation leaves out thermal and zero-point expansion."]}, "run_times": {"this_property": ["HSE06 single point with band energies (76 atoms, 12 k-points, bands at 6 k-points): 55 s on 32 vCPUs (Intel Xeon).", "r²SCAN single point, 2 runs (76 atoms): 15 s (18 k-points) and 21 s (60 k-points) on 16 vCPUs.", "r²SCAN single point with band energies, 2 runs (76 atoms, 18 k-points): 14 s (bands at 31 k-points) and 26 s (bands at 65 k-points) on 16 vCPUs (AMD EPYC).", "r²SCAN+SOC single point with band energies (76 atoms, 18 k-points, with a search for the band edges over many further k-points): 33 s on 16 vCPUs (AMD EPYC).", "Together these used 58 vCPU-minutes.", "Of these, the runs added for a study of the band edges with spin–orbit coupling (methods run: r²SCAN, r²SCAN+SOC) used 29 vCPU-minutes.", "A calculation may also rest on runs that weren't added for it."]}}